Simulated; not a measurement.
{"formula": "SmInSnBr6", "space_group": "P312", "property": "relaxed structure and formation energy", "method": {"name": "r²SCAN+rVV10", "program": "our DFT code"}, "notes": ["A learned potential took the relaxation's first steps, and DFT finished it. No distortion of lower symmetry was looked for, except any that an order of spins or orbitals brings, so the crystal may be unstable against one.", "The values with spin–orbit coupling rest on a further run, with no atom moved. All the others leave it out.", "The hull is built from a list of measured and predicted phases of these elements, in the same method. Most of those were relaxed by a learned potential and then loosely by DFT, which in a few left the potential's cell as it was.", "Our list of phases has no other structure of this formula, so none was compared.", "Sm is calculated as trivalent, with its 4f electrons held in the core, so their moment and levels are left out. Its PAW file is pslibrary's, regenerated with an added f projector that was set by agreement with VASP.", "Holding 4f in the core leaves false steps in formation energy from one lanthanide to the next. The energy above the hull mostly cancels these steps. A frozen 4f shell overstates the lanthanides' contraction. In our r²SCAN tests against measured cells, insulators' volumes were typically 2% too large with Pr or Nd and 1 to 2% too small with Dy to Tm, against 0.5% too large with Y, La or Lu. Sm's empty 4f level may really lie below the conduction band, and narrow the gap.", "The gap in r²SCAN+rVV10 is usually too narrow, unless a real 4f level lies inside it.", "With spin–orbit coupling a gap in r²SCAN+rVV10 is usually too narrow, so it needn't be nearer the real one than the gap without.", "Its values with spin–orbit coupling are our DFT code's without it, plus the changes that VASP finds in r²SCAN, since our DFT code can't add it with our PAW files that hold 4f electrons in the core."], "values": {"formation_energy_eV_per_atom": -1.355, "energy_above_hull_meV_per_atom": 56, "band_gap_eV": 2.99, "gap_is_direct": false, "least_direct_gap_eV": 3.11, "density_g_per_cm3": 4.34, "volume_Å3_per_atom": 36.66, "magnetic_order_without_4f_moments": "none", "formation_energy_with_spin_orbit_eV_per_atom": -1.345, "band_gap_with_spin_orbit_eV": 2.87, "least_direct_gap_with_spin_orbit_eV": 3.04, "dimensions_of_bonding": 3, "is_polar": false, "nearest_neighbours_Å": {"Sm–Br": 2.86, "Sn–Br": 2.96, "In–Br": 3.24}, "neighbours": {"Sm": "6 Br at 2.86 Å [SmBr₆ octahedron, angles 85 to 95°]", "In": "6 Br at 3.24 Å [InBr₆ octahedron, angles 84 to 94°]", "Sn": "6 Br at 2.96 Å [SnBr₆ octahedron, angles 82 to 95°]", "Br": "1 Sm at 2.86 Å, 1 Sn at 2.96 Å and 1 In at 3.24 Å"}, "lowest_mixture_of_other_formulas": [{"formula": "SmIn2Br5", "space_group": "Pnma", "share_of_atoms": 0.444, "formation_energy_eV_per_atom": -1.467, "structure_is_from": "Alexandria"}, {"formula": "SnBr2", "space_group": "Pnma", "share_of_atoms": 0.333, "formation_energy_eV_per_atom": -0.832, "structure_is_from": "the Materials Project"}, {"formula": "SmBr3", "space_group": "Cmcm", "share_of_atoms": 0.222, "formation_energy_eV_per_atom": -2.167, "structure_is_from": "the Materials Project"}], "energy_above_that_mixture_meV_per_atom": 56}, "structure": {"cell": {"a": 7.524, "c": 6.731}, "sites": [["Sm", "1a", 0, 0, 0], ["In", "1d", "1/3", "2/3", 0.5], ["Sn", "1e", "2/3", "1/3", 0], ["Br", "6l", 0.3226, 0.0261, 0.2447]], "relaxed_in": "r²SCAN+rVV10", "before_relaxation": {"source": "a calculated one from the Alexandria database", "space_group": "P312", "cell": {"a": 7.61, "c": 7.129}, "sites": [["Sm", "1a", 0, 0, 0], ["In", "1d", "1/3", "2/3", 0.5], ["Sn", "1e", "2/3", "1/3", 0], ["Br", "6l", 0.3212, 0.0231, 0.2316]]}}, "notes_on_the_results": {"notes": ["Through its 6 Br, Sm shares edges with 3 Sn, and corners with 6 In. Through its 6 Br, In shares corners with 6 Sm and 6 Sn. Through its 6 Br, Sn shares edges with 3 Sm, and corners with 6 In.", "The formation energy is relative to rhombohedral Sm, fcc In, grey Sn and solid Br₂.", "No moments survive from a start with parallel spins.", "The band gap is indirect, from Γ to a point near k = (0.36, 0.28, 0.03). The least direct gap lies at Γ. Here k is in the reciprocal axes of the conventional cell.", "In VASP's r²SCAN, the gap with spin–orbit coupling is 2.91 eV, against 3.04 eV without it. Its band edges weren't searched for again with spin–orbit coupling, so its gap with that may be too wide."], "on_the_method": {"known_error": "On compounds with a large volume per atom in our tests, it missed measured formation enthalpies by 0.06 eV per atom and volumes by 1.7% on average. Its competing phases and elements may have used any of our builds. Put on one zero, their energies agreed within 0.13 meV per atom in nine of ten, but about one magnetic run in fifty ended in another state."}}, "run_times": {"relaxation_and_ground_state": ["The learned potential PET-OMat, first guess at the structure, which DFT may not use (9 atoms): 6 s on 4 vCPUs (Intel Xeon).", "Our DFT code, r²SCAN+rVV10 single point (9 atoms, 36 k-points, spin-polarised): 20 s on 4 vCPUs (Intel Xeon).", "Our DFT code, r²SCAN+rVV10 relaxation (9 atoms, 36 k-points, 7 steps): 31 s on 4 vCPUs (Intel Xeon).", "Our DFT code, r²SCAN+rVV10 relaxation (9 atoms, 150 k-points, 2 steps): 9 s on 16 vCPUs (Intel Xeon).", "Our DFT code, r²SCAN+rVV10 single point with band energies, 4 runs (9 atoms, 36 k-points): from 13 s (bands at 7 k-points) to 23 s (bands at 27 k-points) on 4 vCPUs (Intel Xeon), summing to 68 s."]}}